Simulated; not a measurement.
{"formula": "La(SeO3)F", "space_group": "P2_1/m", "property": "relaxed structure and formation energy", "method": {"name": "r²SCAN", "program": "dft", "known_error": "On oxides and halides in our tests, it missed measured formation enthalpies by 0.07 eV per atom and volumes by 1% on average. Its competing phases and elements may have used any of our builds. Put on one zero, their energies agreed within 0.13 meV per atom in nine of ten, but about one magnetic run in fifty ended in another state."}, "notes": ["A learned potential took the relaxation's first steps, and DFT finished it. No distortion of lower symmetry was looked for, except any that an order of spins or orbitals brings, so the crystal may be unstable against one.", "The hull is built from a list of measured and predicted phases of these elements, in the same method. Most of those were relaxed by a learned potential and then loosely by DFT, which in a few left the potential's cell as it was.", "A label such as O1 counts that element's sites, in the structure's order.", "The formation energy is relative to double hcp La, trigonal Se, O₂ molecules and F₂ molecules.", "The gap in r²SCAN is typically 20 to 30% too narrow, by our tests."], "caution": "Some of these results are doubtful; see the notes after them.", "values": {"formation_energy_eV_per_atom": -2.538, "energy_above_hull_meV_per_atom": 57, "cohesive_energy_eV_per_atom": 5.18, "band_gap_eV": 4.63, "gap_is_direct": false, "least_direct_gap_eV": 4.75, "density_g_per_cm3": 4.05, "volume_Å3_per_atom": 19.49, "magnetic_order": "none", "dimensions_of_bonding": 3, "is_polar": false, "nearest_neighbours_Å": {"Se–O": 1.67, "La–F": 2.34}, "neighbours": {"La": "2 F at 2.34 and 2.36 Å and 5 O (1 at 2.41, 2 at 2.45 and 2 at 2.58 Å) [distorted LaF₂O₅ pentagonal bipyramid]", "Se": "3 O (1 at 1.67 and 2 at 1.72 Å) [SeO₃ trigonal pyramid]", "O1": "1 Se at 1.67 Å and 1 La at 2.41 Å", "O2": "1 Se at 1.72 Å and 2 La at 2.45 and 2.58 Å", "F": "2 La at 2.34 and 2.36 Å (175° apart)"}, "lowest_mixture_of_other_formulas": [{"formula": "La3(SeO3)4F", "space_group": "P6_3mc", "share_of_atoms": 0.833, "formation_energy_eV_per_atom": -2.213, "structure_is_by_analogy": true}, {"formula": "LaF3", "space_group": "P-3c1", "share_of_atoms": 0.167, "formation_energy_eV_per_atom": -4.508, "structure_is_from": "the Materials Project"}], "energy_above_that_mixture_meV_per_atom": 57}, "structure": {"cell": {"a": 4.693, "b": 7.404, "c": 6.8, "beta": 98.19}, "sites": [["La", "2e", 0.0505, 0.25, 0.146], ["Se", "2e", 0.8122, 0.25, 0.6496], ["O", "2e", 0.068, 0.25, 0.5017], ["O", "4f", 0.0816, 0.5791, 0.1847], ["F", "2e", 0.5515, 0.25, 0.1597]], "relaxed_in": "r²SCAN", "before_relaxation": {"source": "a guess, made by putting other elements into another crystal's structure, and relaxing or resizing it with learned potentials", "space_group": "P2_1/m", "cell": {"a": 4.685, "b": 7.39, "c": 6.846, "beta": 96.82}, "sites": [["La", "2e", 0.0429, 0.25, 0.1437], ["Se", "2e", 0.8113, 0.25, 0.6539], ["O", "2e", 0.0593, 0.25, 0.4974], ["O", "4f", 0.0759, 0.5795, 0.1834], ["F", "2e", 0.5429, 0.25, 0.1556]]}}, "notes_on_the_results": {"notes": ["In a separate calculation of its elastic constants at 0 K, a strain lowered the structure's energy, so it came out mechanically unstable. These values are for it undistorted.", "Through its 5 O and 2 F, La shares edges with 2 La and 1 Se, and corners with 2 La and 3 Se. Through its 3 O, Se shares an edge with 1 La, and corners with 3 La.", "Another structure of this formula, one from the Materials Project in space group P2_1/c, lies 53 meV per atom below the crystal. That structure has a formation energy of −2.591 eV per atom and 15.2 Å³ per atom, and is listed with 72 atoms in its primitive cell. On its own mesh of k-points, that structure's gap is 4.3 eV in r²SCAN.", "The relaxed crystal is itself among the listed phases, one built by analogy with a form of YSeO₃F.", "No moments survive from a start with parallel spins.", "The band gap is indirect, from the zone-boundary point k = (0.5, 0, 0) to the zone-boundary point k = (0.5, 0, −0.5). The least direct gap lies at a point near k = (0.49, 0.25, −0.16). Here k is in the reciprocal axes of the conventional cell."]}, "run_times": {"relaxation_and_ground_state": ["The learned potential PET-MAD, first guess at the structure, which DFT may not use (12 atoms): 11 s on 4 vCPUs (AMD EPYC).", "r²SCAN single point, 2 runs (12 atoms): 13 s (45 k-points, spin-polarised) and 17 s (168 k-points) on 4 vCPUs (AMD EPYC).", "r²SCAN relaxation (12 atoms, 45 k-points, 7 steps): 22 s on 4 vCPUs (AMD EPYC).", "r²SCAN single point with band energies (12 atoms, 45 k-points, bands at 109 k-points): 7 s on 16 vCPUs (AMD EPYC).", "r²SCAN single point with band energies, 2 runs (12 atoms, 45 k-points): 12 s (bands at 30 k-points) and 15 s (bands at 62 k-points) on 4 vCPUs (AMD EPYC).", "Together these used 7.9 vCPU-minutes."]}}